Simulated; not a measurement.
{"formula": "Ca2InRuO6", "space_group": "C2/m", "property": "phonon spectrum", "method": {"name": "harmonic phonons by finite displacements in r²SCAN", "program": "Our DFT code for the forces and phonopy 4.13 for the interpolation, with our own scripts for the force constants and sums", "known_error": "In our tests of r²SCAN, 11 of 136 crystals with a measured structure had an imaginary mode, and in 7 crystals whose lowest mode was at 20i to 73i cm⁻¹, VASP's lay within 9 cm⁻¹ of it."}, "notes": ["The force constants are from frozen waves at 8 distinct wavevectors, on a superlattice that is at least 11 Å across.", "Its magnetic state has less symmetry than its space group, as has any distortion that comes with it, which can split modes, and where it makes two kinds of one named point, the softer is listed.", "The LO–TO splitting is from Born charges and ε∞ found by perturbation theory in our DFT code with PBEsol+U, on the crystal as relaxed in PBEsol+U, with a U of 3.5 eV on Ru, so the longitudinal modes and the highest frequency are less sure than the rest.", "The zone's boundary is listed only where a wave doubles the cell.", "The dispersion's lines are in the reciprocal axes of the conventional cell, and run from Γ up to the wave that doubles the primitive cell. A point with * is interpolated, which is least sure for the lowest branches, and can make a real mode imaginary. At ζ = 0 the longitudinal modes have their shift for that direction. The moments make some equivalent directions unlike. Each line is only one of those, and its indices don't say which.", "A negative frequency is an imaginary one.", "Wavevectors q are in the reciprocal axes of the conventional cell.", "The remaining notes are on the crystal's structure and ground state.", "r²SCAN can choose the wrong magnetic order, or give one to a crystal that really has none."], "caution": "Some of these results are doubtful; see the notes after them.", "values": {"has_imaginary_modes": true, "most_imaginary_frequency_cm-1": -129, "most_imaginary_at": "q = (1, 0, 0)", "highest_frequency_cm-1": 758, "optical_frequencies_at_gamma_cm-1": [88, 108, 133, 183, 197, 208, 211, 222, 231, 235, 259, 266, 310, 326, 336, 354, 363, 393, 398, 404, 445, 529, 541, 556, 577, 624, 755], "frequencies_at_zone_boundary_cm-1": {"q = (1, 0, 0)": [-129, 82, 93, 124, 136, 158, 165, 174, 174, 198, 207, 221, 222, 280, 285, 320, 326, 352, 370, 380, 393, 432, 451, 452, 562, 564, 580, 631, 662, 748], "q = (1, 0, 1/2)": [-62, 99, 108, 122, 123, 136, 147, 156, 216, 232, 234, 242, 243, 244, 253, 314, 339, 349, 351, 364, 385, 416, 459, 466, 501, 512, 575, 611, 745, 752], "q = (0, 0, 1/2)": [-3, 60, 100, 117, 143, 153, 159, 160, 181, 215, 219, 234, 244, 249, 272, 311, 326, 353, 360, 375, 377, 393, 449, 485, 506, 519, 588, 602, 740, 747], "q = (1/2, 1/2, 0)": [47, 76, 107, 115, 150, 156, 184, 201, 203, 208, 212, 249, 250, 252, 283, 320, 324, 333, 360, 375, 414, 416, 429, 437, 488, 528, 577, 631, 738, 741], "q = (1/2, 1/2, 1/2)": [89, 96, 125, 129, 145, 148, 150, 159, 175, 209, 217, 239, 261, 269, 278, 301, 335, 344, 356, 374, 383, 413, 454, 459, 539, 550, 592, 618, 706, 723]}, "dispersion_cm-1": {"(ζ, 0, 0)": {"ζ = 0": [0, 0, 0, 88, 108, 133, 184, 197, 208, 220, 231, 235, 259, 265, 267, 310, 326, 336, 354, 393, 398, 404, 426, 445, 529, 556, 577, 620, 685, 755], "ζ = 1/2*": [-97, 65, 88, 120, 134, 162, 173, 180, 188, 203, 214, 218, 233, 275, 281, 324, 334, 346, 349, 387, 394, 426, 436, 449, 533, 557, 576, 613, 686, 756], "ζ = 1": [-129, 82, 93, 124, 136, 158, 165, 174, 174, 198, 207, 221, 222, 280, 285, 320, 326, 352, 370, 380, 393, 432, 451, 452, 562, 564, 580, 631, 662, 748]}, "(0, ζ, 0)": {"ζ = 0": [0, 0, 0, 108, 133, 138, 183, 208, 211, 217, 222, 231, 235, 259, 281, 313, 326, 354, 363, 383, 393, 398, 404, 445, 529, 541, 556, 624, 716, 755], "ζ = 1/2*": [54, 91, 115, 124, 132, 156, 160, 172, 195, 218, 226, 246, 250, 269, 285, 315, 330, 342, 344, 367, 411, 414, 434, 440, 527, 538, 544, 639, 732, 738], "ζ = 1": [-129, 82, 93, 124, 136, 158, 165, 174, 174, 198, 207, 221, 222, 280, 285, 320, 326, 352, 370, 380, 393, 432, 451, 452, 562, 564, 580, 631, 662, 748]}, "(0, 0, ζ)": {"ζ = 0": [0, 0, 0, 88, 108, 133, 184, 197, 208, 214, 226, 231, 235, 266, 276, 310, 326, 336, 356, 380, 393, 398, 445, 460, 529, 556, 577, 580, 717, 755], "ζ = 1/4*": [18, 63, 80, 114, 121, 151, 166, 172, 196, 199, 211, 225, 227, 275, 285, 318, 326, 334, 356, 381, 388, 397, 447, 473, 519, 529, 587, 593, 725, 755], "ζ = 3/8*": [-18, 72, 89, 131, 134, 145, 160, 168, 189, 194, 215, 226, 238, 271, 274, 314, 326, 345, 358, 379, 381, 394, 449, 482, 512, 519, 588, 600, 733, 752], "ζ = 1/2": [-3, 60, 100, 117, 143, 153, 159, 160, 181, 215, 219, 234, 244, 249, 272, 311, 326, 353, 360, 375, 377, 393, 449, 485, 506, 519, 588, 602, 740, 747]}}, "density_of_states": {"bin_width_cm-1": 40, "percent_of_modes": [0, 3, 7, 9, 9, 10, 8, 5, 10, 7, 5, 6, 2, 5, 4, 3, 0, 2, 5], "percent_imaginary": 1.1}, "mean_frequency_cm-1": null, "zero_point_energy_meV_per_atom": null, "vibrational_entropy_J_per_K_mol_atoms": null, "isochoric_heat_capacity_J_per_K_mol_atoms": null}, "structure": {"cell": {"a": 9.55, "b": 5.582, "c": 5.591, "beta": 124.46}, "sites": [["Ca", "4i", 0.2475, 0, 0.725], ["In", "2a", 0, 0, 0], ["Ru", "2d", 0, 0.5, 0.5], ["O", "4i", 0.2659, 0, 0.1557], ["O", "8j", 0.0629, 0.2578, 0.3263]], "relaxed_in": "r²SCAN", "starting_structure": "a calculated one, made by putting other elements into a structure from the Materials Project or the Crystallography Open Database and relaxing it with the learned potential PET-OMat"}, "ground_state": {"method": "r²SCAN", "program": "our DFT code", "energy_above_hull_meV_per_atom": 28, "magnetic_order": "antiferromagnetic"}, "notes_on_the_results": {"notes": ["There are imaginary modes at 3 of the 8 wavevectors that were calculated. The lowest calculated mode is 129i cm⁻¹ at the zone-boundary point q = (1, 0, 0). It has 60% of its kinetic energy on O and 40% on Ca. O moves furthest. So the crystal would distort at 0 K, unless zero-point motion prevents it. Heat can make such a structure stable, which harmonic phonons can't show.", "The optical frequencies at Γ are without the shift of the longitudinal modes, which takes none above the highest.", "The sums over the modes don't count as values, since they need every mode to be real. With every imaginary mode, which is 1.1% of all, taken as a real one of the same size, the sums over the zone give a mean frequency of 326 cm⁻¹, a zero-point energy of 60.6 meV per atom, and at 298 K an entropy of 21.2 and a heat capacity of 19.9 J/(K·mol of atoms). The lowest gap in the spectrum runs from 642 to 662 cm⁻¹.", "The forces are those of its calculated antiferromagnetic order at 0 K.", "The remaining notes are on the crystal's structure and ground state.", "Without a U, the gap in r²SCAN of a compound with moments on an open d shell can be several times too narrow.", "The ground state leaves out spin–orbit coupling, which is strong on Ru, and can change or remove the moments, and with them the order and any gap."]}, "run_times": {"this_property": ["Our DFT code, r²SCAN single point, 151 runs (spin-polarised): from 12 s (20 atoms, 108 k-points) to 1.8 min (40 atoms, 54 k-points) on 16 vCPUs, summing to 1.9 h.", "Our DFT code, PBEsol+U single point, 2 runs (20 atoms, spin-polarised): 14 s (36 k-points) and 53 s (150 k-points) on 4 vCPUs (Intel Xeon 6975P-C).", "Our DFT code, PBEsol+U relaxation (20 atoms, 36 k-points, spin-polarised, 5 steps): 14 s on 4 vCPUs (AMD EPYC 9R45).", "Our DFT code, PBEsol+U single point with band energies, 2 runs (20 atoms, 150 k-points, spin-polarised): 52 s (bands at 17 k-points) and 61 s (bands at 147 k-points) on 4 vCPUs.", "Our DFT code, PBEsol+U single point with band energies, 2 runs (20 atoms, 150 k-points, spin-polarised): 12 s (bands at 34 k-points) and 12 s (bands at 17 k-points) on 16 vCPUs (AMD EPYC).", "Our DFT code, PBEsol+U DFPT permittivity and Born charges with their ground state (20 atoms, 96 k-points, further k-points of its own for the field's response, spin-polarised): 78 s on 16 vCPUs (Intel Xeon).", "phonopy, phonon spectrum and thermal properties from given force constants (10 atoms): 5 s on 4 vCPUs (Intel Xeon).", "phonopy, phonon density of states from given force constants (10 atoms): 2 s on 4 vCPUs (Intel Xeon).", "phonopy, phonon dispersion from given force constants (10 atoms): 1 s on 4 vCPUs (Intel Xeon).", "Together these used 30 vCPU-hours."]}}